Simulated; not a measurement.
{"formula": "Sc2SiO5", "space_group": "I4_1/amd", "property": "lattice thermal conductivity", "of": {"temperature_K": 600}, "method": {"name": "the phonons' Boltzmann equation with three-phonon, four-phonon and isotope scattering, and wave-like tunnelling between branches, on forces from r²SCAN", "program": "The DFT code, phono3py 4.13 and FourPhonon 1.3, with our own scripts for the force constants", "known_error": "In our test of r²SCAN near 300 K on 7 crystals with such strongly damped phonons, it was typically a factor of 1.4 from the measured value, and mostly too low."}, "notes": ["The crystal is taken as perfectly ordered, and any mixing of its elements on one kind of site, as in a solid solution, would usually lower the conductivity, and greatly if their masses differ widely.", "The conductivity is a mean over directions, for the perfect lattice as it is at 0 K, whether or not that survives to this temperature.", "The force constants were fitted to the forces in 68 randomly displaced supercells, with Born charges found by perturbation theory with r²SCAN.", "The strongest bonds set the cubic forces' share, which says little of a loosely held atom.", "The carriers' medians are weighted by the heat that each mode carries, and that of the free path needn't be the product of the other two. These medians follow whichever modes still carry the heat, so more scattering can raise them.", "The carriers' speed along a direction is only its part that way, and the figures that name no direction are of the mean.", "Branches are counted from the lowest at each wavevector.", "The phonons' mesh has 486 wavevectors, and a listed mode's share of the heat is that of all its equivalent wavevectors together. The modes nearest Γ also stand for the longer waves that the mesh misses, so their shares, and those of the lowest frequencies, depend on the mesh. The four-phonon rates are sampled at random, so the lifetime and share of a mode that is scattered mostly that way can be far off.", "Tunnelling between branches is in the conductivity, and is left out of the shares of the heat and of the medians.", "The grains' walls are taken to scatter every phonon. The values by axis within one grain have the bulk crystal's tunnelling.", "An element's sites are numbered in the order in which the structure lists them.", "Wavevectors q are in the reciprocal axes of the conventional cell.", "The remaining notes are on the crystal's structure and ground state.", "The gap in r²SCAN is typically 20 to 30% too narrow, by our tests."], "caution": "Some of these results are doubtful; see the notes after them.", "values": {"conductivity_W_per_m_K": 5.0, "conductivity_by_axis_W_per_m_K": {"a": 6.1, "b": 6.1, "c": 2.9}, "isotopically_pure_conductivity_W_per_m_K": 5.0, "conductivity_in_100_nm_grains_W_per_m_K": 4.4, "conductivity_by_axis_within_one_100_nm_grain_W_per_m_K": {"a": 5.3, "b": 5.3, "c": 2.5}, "frequency_below_which_heat_is_carried_in_100_nm_grains_cm-1": {"50%": 140, "90%": 368}, "percent_of_heat_by_the_lowest_three_branches_in_100_nm_grains": 49, "lattice_thermal_diffusivity_mm2_per_s": 1.7, "isochoric_heat_capacity_MJ_per_m3_K": 2.99, "heat_carriers": {"median_free_path_nm": 6.1, "median_speed_km_per_s": 4.3, "median_lifetime_ps": 1.7, "percent_of_heat_capacity_that_carries_half_the_heat": 1.9}, "heat_carriers_along_the_best_direction": {"median_speed_km_per_s": 3.4, "median_lifetime_ps": 1.4, "percent_of_heat_capacity_that_carries_half_the_heat": 1.3}, "heat_carriers_along_the_worst_direction": {"median_speed_km_per_s": 3.1, "median_lifetime_ps": 3.5, "percent_of_heat_capacity_that_carries_half_the_heat": 0.23}, "frequency_below_which_heat_is_carried_cm-1": {"50%": 110, "90%": 328}, "percent_of_heat_by_frequency_cm-1": {"0 to 50": 9, "50 to 100": 34, "100 to 150": 19, "150 to 200": 14, "200 to 250": 10, "250 to 300": 3, "300 to 350": 2, "350 to 400": 2, "400 to 450": 1, "450 to 500": 1, "over 500": 5}, "percent_of_heat_by_branch": {"1": 17, "2": 23, "3": 17, "4": 3, "5": 4, "6": 3, "7 to 48": 35}, "modes_that_carry_the_most_heat": [{"branch": 3, "at": "q = (1/9, 0, 0)", "equivalent_wavevectors": 4, "frequency_cm-1": 69, "speed_km_per_s": 10, "lifetime_ps": 7.1, "percent_of_heat": 5.0}, {"branch": 2, "at": "q = (1/9, 1/9, 0)", "equivalent_wavevectors": 4, "frequency_cm-1": 55, "speed_km_per_s": 5.6, "lifetime_ps": 18, "percent_of_heat": 3.6}, {"branch": 2, "at": "q = (1/9, 0, 0)", "equivalent_wavevectors": 4, "frequency_cm-1": 36, "speed_km_per_s": 5.4, "lifetime_ps": 15, "percent_of_heat": 3.0}, {"branch": 2, "at": "q = (1/9, 1/9, 1/3)", "equivalent_wavevectors": 8, "frequency_cm-1": 72, "speed_km_per_s": 5.4, "lifetime_ps": 8.1, "percent_of_heat": 2.9}, {"branch": 3, "at": "q = (1/9, 0, 1/3)", "equivalent_wavevectors": 8, "frequency_cm-1": 98, "speed_km_per_s": 8.4, "lifetime_ps": 2.8, "percent_of_heat": 2.9}, {"branch": 1, "at": "q = (1/9, 0, 1/3)", "equivalent_wavevectors": 8, "frequency_cm-1": 55, "speed_km_per_s": 4.7, "lifetime_ps": 8.6, "percent_of_heat": 2.8}, {"branch": 1, "at": "q = (1/9, 0, 0)", "equivalent_wavevectors": 4, "frequency_cm-1": 34, "speed_km_per_s": 5.0, "lifetime_ps": 13, "percent_of_heat": 2.3}, {"branch": 2, "at": "q = (2/9, 1/9, 1/3)", "equivalent_wavevectors": 16, "frequency_cm-1": 89, "speed_km_per_s": 4.8, "lifetime_ps": 4.3, "percent_of_heat": 2.0}], "heat_capacity_weighted_anharmonic_linewidth_percent_of_frequency": 4.6, "cubic_forces_at_classical_thermal_displacements_percent_of_harmonic": 19, "four_phonon_percent_of_heat_carrying_phonons_scattering": 15, "tunnelling_percent_of_conductivity": 20}, "structure": {"origin_choice": 2, "cell": {"a": 5.586, "c": 12.716}, "sites": [["Sc", "8c", 0, 0, 0], ["Si", "4b", 0, 0.25, 0.375], ["O", "4a", 0, 0.75, 0.125], ["O", "16h", 0, 0.0025, 0.3062]], "relaxed_in": "r²SCAN", "starting_structure": "a calculated one from the Alexandria database"}, "ground_state": {"method": "r²SCAN", "program": "dft", "energy_above_hull_meV_per_atom": 65, "magnetic_order": "none"}, "notes_on_the_results": {"notes": ["The conductivity would be 15% higher without four-phonon scattering, and unchanged in the relaxation-time approximation.", "Our own correction for the longest sound waves, which phono3py's mesh samples poorly, gives 9% of the conductivity.", "Tunnelling isn't calculated again for the mean values without four-phonon scattering, with one isotope of each element and in grains, but is held at 0.99 W/(m K).", "By the fitted force constants, the lowest optical mode at Γ is 113 cm⁻¹, with 53% of its kinetic energy on O (52% on O2) and 46% on Sc; and the lowest mode of the waves that double the cell, at q = (1/2, 0, 1/2), is 84 cm⁻¹, with 49% of its kinetic energy on O (49% on O2) and 44% on Sc.", "At 600 K its phonons are strongly damped. Heat then also shifts their frequencies, which is left out, and can change the value by a third or more.", "A separate calculation of its harmonic spectrum, by frozen waves, found no imaginary mode at its own wavevectors.", "The remaining notes are on the crystal's structure and ground state.", "Another structure of this formula, one from the Materials Project in space group C2/c, lies 49 meV per atom below the crystal."]}, "run_times": {"this_property": ["Drawing of randomly displaced supercells: 1 s on 4 vCPUs (Intel Xeon).", "r²SCAN single point, 56 runs: from 9 s (80 atoms, 4 k-points) to 21 s (80 atoms, 12 k-points) on 16 vCPUs (AMD EPYC), summing to 11 min.", "r²SCAN single point, 16 runs: from 13 s (48 atoms, 4 k-points) to 25 s (48 atoms, 9 k-points) on 4 vCPUs (AMD EPYC), summing to 5.4 min.", "r²SCAN DFPT permittivity and Born charges with their ground state (16 atoms, 75 k-points, further k-points of its own for the field's response): 9 s on 16 vCPUs (AMD EPYC).", "phono3py and FourPhonon, phonon Boltzmann transport with three-phonon scattering and randomly sampled four-phonon processes, after a fit of force constants to given forces (16 atoms, 486 three-phonon q-points): 3.5 min on 16 vCPUs (AMD EPYC).", "Together these used 4.3 vCPU-hours."]}}